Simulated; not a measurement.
{"formula": "FeAl2B2", "space_group": "P4/mbm", "property": "electron–phonon coupling and superconductivity", "method": {"name": "An attempt at harmonic phonons and their coupling to the electrons by linear response in r²SCAN, without spin–orbit coupling, and then at the isotropic Eliashberg equations, with an assumed μ* of 0.13, the conventional value (arXiv:cond-mat/9604124), which we take at the phonons' root mean square energy", "program": "dft", "known_error": "In our tests on 39 superconductors it gave 0.3 to 5.5 times the measured transition temperature, and typically 1.3 times, on 20 its λ was typically 1.5 times the value inferred from experiment, and a few metals that hardly superconduct, or don't, got transitions of up to 12 K."}, "notes": ["The remaining notes are on the crystal's structure and ground state.", "r²SCAN puts the magnetic metals Cr, Fe and Co too low in energy beside many of their compounds, so one that has been made can seem unstable, most of all where that element is among its competing phases.", "r²SCAN can give a metal moments that are too large, or that the real one lacks, and can choose the wrong order."], "caution": "Some of these results are doubtful; see the notes after them.", "values": {"electron_phonon_coupling_lambda": null, "superconducting_temperature_K": null}, "structure": {"cell": {"a": 5.497, "c": 3.153}, "sites": [["Fe", "2a", 0, 0, 0], ["Al", "4h", 0.1855, 0.6855, 0.5], ["B", "4g", 0.3906, 0.8906, 0]], "relaxed_in": "r²SCAN", "starting_structure": "a calculated one from the Alexandria database"}, "ground_state": {"method": "r²SCAN", "program": "dft", "energy_above_hull_meV_per_atom": 68, "magnetic_order": "antiferromagnetic", "kind_of_order_is_decided_in_this_method": false}, "notes_on_the_results": {"notes": ["No value is given. The ground state has moments, which a run in PBEsol didn't keep, and this calculation is of the crystal without them.", "The run's numbers follow all the same. They may be far off.", "The DFT code relaxed the crystal again in r²SCAN, where its volume is 0.7% smaller. Linear response gave its harmonic phonons and their coupling to the electrons, on a mesh that stands for a supercell 11 Å wide. The electrons' smearing of 0.4 eV, with which the phonons were calculated, can hide a weak charge-density wave. For the sums over the Fermi surface, the phonons and their coupling were interpolated onto a much denser mesh.", "Coupling: λ = 0.34, with 0.31 states per eV per atom at r²SCAN's Fermi level. The phonons that couple have a logarithmic mean of 30.3 meV and a root mean square of 41.9 meV, so λ⟨ω²⟩ = 602 meV². That product goes inversely as the mass of the atoms that move, so it weighs light atoms most, and compares the strength of scattering only between crystals of like masses. The highest phonon is 108.4 meV.", "Phonons under 24.2 meV give half of λ. By wavevector, the 31% of the zone that couples most strongly gives half. The three lowest of the 30 branches give 50%. By the atoms that move, Fe gives 0.19, Al gives 0.10 and B gives 0.06.", "Transition: the isotropic Eliashberg equations give 0.15 K with an assumed repulsion of μ* = 0.13 at the phonons' root mean square energy, 0.48 K with 0.10 and none down to 0.1 K with 0.16. McMillan's formula gives 0.16 K, and Allen and Dynes's 0.16 K.", "The anisotropic equations, which let the gap vary over the Fermi surface as it can in a clean crystal, and follow the density of states away from the Fermi level, give 0.29 K. At a quarter of that temperature, the middle 90% of the states at the Fermi level have gaps of 0.016 to 0.058 meV, a spread of 110% of their mean. With a transition under 1 K, that spread is unsure, and isn't among the values.", "The coupling makes the electrons 1 + λ = 1.34 times as heavy, and with that their heat capacity over the temperature is γ = 4.92 mJ/(mol K²) per formula unit. The bands alone give a plasma energy of E = 3.4 eV and a Fermi speed of v = 0.37 × 10⁶ m/s, in the mean over directions. Without defects, the London penetration depth is then ħc√(1 + λ)/E = 67 nm. Mitrović's fit gives a superconducting gap of Δ = 0.0222 meV for the isotropic transition, and so a coherence length of ħv/(πΔ(1 + λ)) = 2590 nm.", "With an eighth of the points on the mesh for the Fermi surface, λ comes out within 1%, and the transition within 0.1 K. The full mesh's density of states is within 3% of the converged one. The phonons' own mesh wasn't refined. At q = (0, 0, 0.5), q = (0.5, 0, 0) and q = (0.5, 0.5, 0.5) in the reciprocal axes of the cell that is given, where a distortion would double the primitive cell, the phonons are merely interpolated, so an instability there could be missed.", "The remaining notes are on the crystal's structure and ground state.", "The magnetic order is undecided, since the lowest states are too close to rank with confidence."]}, "run_times": {"this_property": ["r²SCAN single point, 2 runs (10 atoms): 5 s (90 k-points) and 9 s (900 k-points) on 4 vCPUs (AMD EPYC).", "r²SCAN relaxation (10 atoms, 384 k-points, 6 steps): 15 s on 4 vCPUs (AMD EPYC).", "r²SCAN DFPT electron–phonon coupling with its ground state, Boltzmann resistivity and Eliashberg equations (10 atoms, 324 k-points, 12-point q-mesh, 6,144-point fine k- and q-mesh): 59 min on 32 vCPUs (AMD EPYC).", "Together these used 32 vCPU-hours."]}}